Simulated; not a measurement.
{"formula": "CaY3Au2", "space_group": "Pmc2_1", "property": "Bader charges", "method": {"name": "r²SCAN, with Bader's analysis of the density", "program": "our DFT code", "known_error": "In our tests on over 100 crystals, our DFT code's and VASP's mean charges of an element differed by 0.01 e in the median, and by about 0.3 e at most, in perchlorates, where our DFT code's match a calculation with all the electrons."}, "notes": ["Sites are numbered by element in the order of the structure's list, and are given only where an element's atoms differ by 0.05 e or more.", "A Bader charge is not an oxidation state: in a salt it's usually smaller, and in an alloy it also counts how the atoms share the space.", "Our own script averages the atoms' charges, and gives any maximum of the density on a bond between two like atoms of a non-metal or metalloid to those atoms.", "Electrons between the atoms, as in an electride, count as an atom's unless the density has a maximum there.", "The values leave out spin–orbit coupling."], "values": {"mean_charges_e": {"Ca": 1.31, "Y": 1.46, "Au": -2.85}, "charges_of_unlike_sites_e": {"Au1": -2.9, "Au2": -2.8}, "mean_basin_volumes_Å3": {"Ca": 15.6, "Y": 19.1, "Au": 44.3}}, "structure": {"cell": {"a": 4.936, "b": 8.917, "c": 7.334}, "sites": [["Ca", "2a", 0, 0.077, 0], ["Y", "2a", 0, 0.3306, 0.3709], ["Y", "2b", 0.5, 0.1717, 0.6645], ["Y", "2b", 0.5, 0.4247, 0.0333], ["Au", "2a", 0, 0.3549, 0.7654], ["Au", "2b", 0.5, 0.1548, 0.2711]], "relaxed_in": "r²SCAN", "starting_structure": "a calculated one from the Alexandria database"}, "ground_state": {"method": "r²SCAN", "program": "our DFT code", "energy_above_hull_meV_per_atom": 14, "magnetic_order": "none"}, "run_times": {"this_property": ["Our DFT code, r²SCAN single point with Bader charges (12 atoms, 280 k-points): 21 s on 16 vCPUs (AMD EPYC)."]}}